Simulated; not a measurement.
{"reaction": "[Pt(SO₄)(H₂O)₃] + SO₄²⁻ ⇌ [Pt(SO₄)₂(H₂O)₂]²⁻ + H₂O", "what": "Binding of SO₄²⁻, to give Pt(II) with 2 × sulfate, at a net charge of −2", "ligand": {"name": "sulfate", "as_a_neutral_molecule": "H₂SO₄", "SMILES_without_its_movable_protons,_and_with_its_donors_numbered": "[O-:1]S([O-:2])(=[O:3])=[O:4]"}, "about": "An equilibrium in water at 25 °C and infinite dilution, of the sort that decides what wet etches, cleans and polishes dissolve and keep in solution. A complex here has one central atom, and is given in its lowest form found, with whatever number of bound waters that has. Ions and ligands are crossed to fill series, so many of these species would really precipitate, polymerise or react further, or form too slowly to be seen, and none of that is considered.", "series": ["Binding of SO₄²⁻, to give M(II) with 2 × sulfate, at a net charge of −2", "Binding of L, with a charge of −2, to give Pt(II) with 2 × L, at a net charge of −2", "Binding of SO₄²⁻, to give Pt(II) with n × sulfate, at a net charge of +2 − 2n"], "method": {"solvent": "There are two models of the water, both inside a continuum. The fuller one gives each solute 12 explicit outer waters, beyond any that are bound to its centre. The other has no outer waters. The continuum has no hydrogen bonds, and hydrates small or highly charged ions too weakly, so without outer waters a reaction that neutralises charge is often too favourable by many powers of ten.", "structures": "The learned potential OrbMol-v2, with a cheap continuum and corrections from DFT, searched the number of bound waters, the donors, the protons' places, the shape and the conformation. The lowest forms were then relaxed in B3LYP-D4 by PySCF, in C-PCM water with SMD's radii, with def2-SVP on H to F, def2-TZVP on heavier atoms (less the main groups' f functions), and diffuse functions on N, chalcogens and halogens. They were ranked by their free energy in ωB97M-V, the main method, less 8 kJ/mol for each bound water, which is our estimate of its gain from outer waters. The lowest was given outer waters, as were any close second and any likely form with one or two more bound waters, which may last only among outer ones. The lowest of those was then taken, by that method and the potential's vibrations, or by DFT's own where those were in doubt. It's used in every method. The model with no outer waters uses the form from which that cluster was begun, which needn't be its own lowest. Except under its clusters, a species is described below as it is with no outer waters.", "outer_waters": "The learned potential searched about 250 arrangements of the outer waters on that form, and B3LYP-D4 relaxed the whole of the likeliest cluster in which the solute keeps its protons and ligands. Its vibrations are from one-sided differences of DFT's forces, less the potential's estimate of their anharmonic error. A solute X has the chemical potential of X(H₂O)₁₂, less that of (H₂O)₁₂ at a twelfth of the liquid's concentration. One minimum so stands for the liquid's many arrangements. Bound waters may come off as it relaxes, which leaves more than 12 outer ones, and those further ones are subtracted at water's own chemical potential. The solute's conformation isn't searched again among the waters, so it may keep an inner hydrogen bond that they would really open. A free ligand, or an ion with only water's ligands, usually has the mean of two or three independent searches. Any CCSD(T) value with outer waters is ωB97M-V's, plus what CCSD(T) changes in the reaction without them, in which each proton is for this counted as H₃O⁺ less H₂O. There is none if a species has another form among the waters.", "free_energies": "All methods share the terms for nuclear motion: a rigid rotor with B3LYP-D4's unscaled harmonic vibrations, from differences of its forces, with Grimme's free-rotor entropy for modes under about 100 cm⁻¹. Small imaginary wavenumbers, which waters' nearly free turns often give, count as real. The terms include the spin's multiplicity and the symmetry number, which for a complex and its clusters is that of its donors on the nearest ideal polyhedron, halved if it's chiral and its ligand isn't. A linear complex has the whole molecule's, if that is larger. Other forms, conformers and orbital degeneracy aren't counted. Solutes are at 1 mol/L, and water is the pure liquid.", "stand_ins": "So it searched again, with a closed-shell element standing in for the centre, for the forms and outer waters of [Pt(SO₄)₂(H₂O)₂]²⁻. DFT relaxed both results with the real element, and the second was taken if it was clearly lower or a new form.", "energies": "Final energies are single points by PySCF, in the def2-TZVPD basis with density fitting, in SMD's continuum of water at 25 °C, with SMD18's radii for Br and I and at least 2 Å for each metal. Elements past Kr have def2's scalar-relativistic core potentials, and there is no other relativity, no spin–orbit coupling and no counterpoise correction. The second continuum is C-PCM, with 1.2 times the van der Waals radii (1.32 Å for H, and at least 2.4 Å for metals) and no surface tensions. The values in a vacuum are on the same structures. There most ions with two or more negative charges don't bind their last electrons, which only the basis holds in. CCSD(T) is a composite estimate of its basis limit in a vacuum, with ωB97M-V's solvation energy added: Hartree–Fock in quadruple zeta, MP2's correlation extrapolated from triple and quadruple zeta (both by PySCF), and Psi4's DLPNO-CCSD(T) less its local MP2 in triple zeta, with its normal cut-offs, but for a tight one on pairs and looser ones on triples. The bases are jun-cc-pV(n+d)Z for H, B to F and Al to Cl, cc-pwCVnZ for the d block, and aug-cc-pwCVnZ less its highest diffuse shell for the heavier p block, with core potentials from Cu on. The d block's outer cores and the heavier p block's d shells are correlated, and other cores are frozen. On 14 small reactions of ours, the local approximation was 0.014 eV (0.6% of their mean size) from canonical CCSD(T) on average, and at most 0.04 eV (3%), and bound every complex a little too weakly.", "water": "With outer waters, a water molecule's chemical potential is the step from (H₂O)₁₂ to (H₂O)₁₃, by the means of about 16 searches of each. Without them, it's that of one molecule in the continuum, at 55.34 mol/L.", "properties": "Charges, spins and Wiberg's bond orders are of ωB97M-V's orbitals in SMD, in intrinsic atomic orbitals that are built on the free atoms' Hartree–Fock orbitals. The frontier levels are that calculation's too, where the lowest empty one is often a diffuse state, and the dipole is about the centre of mass.", "tests": "Of 464 species that were searched again with twice the starts, 13 came out over 14 kJ/mol lower with outer waters, which is 2.5 powers of ten in a constant, and 13 as much higher. The largest fall was 25 kJ/mol. Of 925 searches of outer waters on ions that had several, 1 ended over 25 kJ/mol above their middle one, or the lower of two. Such a stray is left out, but wouldn't be noticed in a complex with a ligand, which nearly always has only one. In 189 reactions with no outer waters, ωB97M-V/def2-QZVPPD was 2.9 kJ/mol from the main method on average (4.2% of their free energies' mean size). In 189 reactions with no outer waters, ωB97M-V by Psi4 was 0.9 kJ/mol from the main method on average (1.3% of their free energies' mean size).", "runs": "The runs below include those on rival forms, whose warnings needn't apply to the forms that are used."}, "results": [{"model": "with 12 outer waters", "equation": "[Pt(SO₄)(H₂O)₃] + SO₄²⁻ ⇌ [Pt(SO₄)₂(H₂O)₂]²⁻ + H₂O", "known_error": "Against 553 binding constants that were measured, or follow from measured constants, ωB97M-V's values with 12 outer waters were 2.5 powers of ten off on average (50% of their mean size), with a mean error of +1.8. The other methods' average misses were: PBE0-D3(BJ) 3.3, r²SCAN-D4 2.9, CCSD(T) 2.5 (on 131). Between like-charged cases that differ only in the ion or the ligand, the 2741 changes were off by 67% of their measured mean size, and 92% of the 1754 of a power of ten or more had the right sign. Within one oxidation state, the 2708 changes were off by 67% of their measured mean size, and 92% of the 1736 of a power of ten or more had the right sign. The check of ωB97M-V, whose marks were 2 powers of ten, 50% and 85%, was missed. For the 270 with a ligand that we class, like this one, as binding by one donor, the mean error was +0.3, with a standard deviation of 1.9. For the 9 with this case's charges, the mean error was +1.2, with a standard deviation of 2.5. For the 24 with this ligand, the mean error was +0.9, with a standard deviation of 1.7. Too few have this ion to give an error for those.", "scatter": "Independent searches of one solute's outer waters scatter by about 6 kJ/mol, which here is a standard deviation of about 1.5 in the value.", "log₁₀ K of binding": {"ωB97M-V": 1.7, "PBE0-D3(BJ)": 2.6, "r²SCAN-D4": 2.2, "CCSD(T)": 2.6}, "agreement": "The 4 methods agree in sign, and span 0.9, or 53% of ωB97M-V's value. They share the structures and the model of the water, whose errors aren't in that spread."}, {"model": "with no outer waters", "equation": "[Pt(SO₄)(H₂O)₃] + SO₄²⁻ ⇌ [Pt(SO₄)₂(H₂O)₂]²⁻ + H₂O", "known_error": "Against 553 binding constants that were measured, or follow from measured constants, ωB97M-V's values with no outer waters were 9.3 powers of ten off on average (185% of their mean size), with a mean error of +9.3. The other methods' average misses were: PBE0-D3(BJ) 10.0, r²SCAN-D4 10.1, LC-ωPBE-D3(BJ) 10.4, CCSD(T) 9.1 (on 188). Between like-charged cases that differ only in the ion or the ligand, the 2741 changes were off by 121% of their measured mean size, and 93% of the 1754 of a power of ten or more had the right sign. Within one oxidation state, the 2708 changes were off by 120% of their measured mean size, and 93% of the 1736 of a power of ten or more had the right sign. The check of ωB97M-V, whose marks were 2 powers of ten, 50% and 85%, was missed. For the 270 with a ligand that we class, like this one, as binding by one donor, the mean error was +6.9, with a standard deviation of 5.1. For the 9 with this case's charges, the mean error was +9.2, with a standard deviation of 4.6. For the 24 with this ligand, the mean error was +8.6, with a standard deviation of 3.5. Too few have this ion to give an error for those.", "log₁₀ K of binding": {"ωB97M-V": 10.4, "PBE0-D3(BJ)": 11.4, "r²SCAN-D4": 12.5, "LC-ωPBE-D3(BJ)": 10.5, "CCSD(T)": 11.3}, "agreement": "The 5 methods agree in sign, and span 2.1, or 20% of ωB97M-V's value. They share the structures and the model of the water, whose errors aren't in that spread.", "in_another_continuum": {"ωB97M-V in C-PCM": 16.4}}], "free_energy's_parts_kJ_per_mol": {"ωB97M-V energy in a vacuum": -475.0, "ωB97M-V SMD solvation": 399.4, "B3LYP-D4 nuclear motion, with spin and symmetry": 16.0, "total with no outer waters": -59.6, "ωB97M-V change to the model with outer waters": 49.7, "total with 12 outer waters": -10.0}, "species": [{"species": "[Pt(SO₄)(H₂O)₃]", "spin": "singlet", "spins_tried": ["singlet"], "coordination_number": 4, "shape": "square planar", "opposite_each_other": ["H₂O and H₂O", "H₂O and sulfuryl O of SO₄"], "bonds_to_the_centre": [{"donor": "sulfuryl O of SO₄", "B3LYP-D4_lengths_Å": [2.007], "ωB97M-V_bond_orders": [0.46]}, {"donor": "H₂O", "B3LYP-D4_lengths_Å": [2.039, 2.054, 2.072], "ωB97M-V_bond_orders": [0.4, 0.35, 0.32]}], "ωB97M-V_charges_e": {"Pt": 0.93, "SO₄": -1.53, "H₂O, on average": 0.2}, "most_positive_proton": {"on": "O", "ωB97M-V_charge_e": 0.455, "B3LYP-D4_bond_length_Å": 0.976}, "ωB97M-V_levels_eV": {"highest filled": -9.702, "lowest empty": 0.465}, "ωB97M-V_dipole_D": 25.55, "ωB97M-V_SMD_solvation_energy_kJ_per_mol": -308.9, "CCSD_T1_diagnostic": 0.0175, "B3LYP-D4_zero_point_energy_kJ_per_mol": 248.2, "symmetry_number": 2, "searched": {"relaxations by the learned potential": 660, "constitutions ranked by DFT": 29, "forms that DFT began to relax": 10}, "other_forms": [{"form": "[Pt(SO₄)(H₂O)₂]", "spin": "singlet", "shape": "square planar", "donors": {"sulfuryl O of SO₄": 2, "H₂O": 2}, "free_energy_above_it_with_no_outer_waters_kJ_per_mol": {"ωB97M-V": 8.9, "PBE0-D3(BJ)": 10.1, "r²SCAN-D4": 10.3, "LC-ωPBE-D3(BJ)": 10.7}}], "its_clusters_with_outer_waters": [{"hydrogen_bonds_given_to_the_outer_waters": 5, "hydrogen_bonds_taken_from_them": 6, "ωB97M-V_charge_on_them_e": 0.22, "B3LYP-D4_bonds_to_the_centre_Å": {"sulfuryl O of SO₄": [2.031], "H₂O": [2.04, 2.05, 2.053]}, "ωB97M-V_chemical_potential_less_that_with_no_outer_waters_kJ_per_mol": -39.8}]}, {"species": "SO₄²⁻", "spin": "singlet", "ωB97M-V_most_negative_donor's_charge_e": -1.14, "ωB97M-V_levels_eV": {"highest filled": -9.054, "lowest empty": 1.174}, "ωB97M-V_dipole_D": 0.01, "ωB97M-V_SMD_solvation_energy_kJ_per_mol": -984.4, "CCSD_T1_diagnostic": 0.0166, "B3LYP-D4_zero_point_energy_kJ_per_mol": 39.5, "symmetry_number": 12, "searched": {"relaxations by the learned potential": 176, "constitutions ranked by DFT": 1, "forms that DFT began to relax": 1}, "its_clusters_with_outer_waters": [{"hydrogen_bonds_given_to_the_outer_waters": 0, "hydrogen_bonds_taken_from_them": 10, "ωB97M-V_charge_on_them_e": -0.57, "ωB97M-V_chemical_potential_less_that_with_no_outer_waters_kJ_per_mol": -30.4}, {"hydrogen_bonds_given_to_the_outer_waters": 0, "hydrogen_bonds_taken_from_them": 9, "ωB97M-V_charge_on_them_e": -0.55, "ωB97M-V_chemical_potential_less_that_with_no_outer_waters_kJ_per_mol": -24.2}, {"hydrogen_bonds_given_to_the_outer_waters": 0, "hydrogen_bonds_taken_from_them": 10, "ωB97M-V_charge_on_them_e": -0.57, "ωB97M-V_chemical_potential_less_that_with_no_outer_waters_kJ_per_mol": -30.1}]}, {"species": "[Pt(SO₄)₂(H₂O)₂]²⁻", "spin": "singlet", "spins_tried": ["singlet"], "coordination_number": 4, "shape": "square planar", "opposite_each_other": ["H₂O and sulfuryl O of SO₄", "H₂O and sulfuryl O of SO₄"], "bonds_to_the_centre": [{"donor": "sulfuryl O of SO₄", "B3LYP-D4_lengths_Å": [2.023, 2.024], "ωB97M-V_bond_orders": [0.43, 0.43]}, {"donor": "H₂O", "B3LYP-D4_lengths_Å": [2.065, 2.065], "ωB97M-V_bond_orders": [0.35, 0.35]}], "ωB97M-V_charges_e": {"Pt": 0.89, "SO₄, on average": -1.57, "H₂O, on average": 0.13}, "most_positive_proton": {"on": "O", "ωB97M-V_charge_e": 0.439, "B3LYP-D4_bond_length_Å": 0.973}, "ωB97M-V_levels_eV": {"highest filled": -9.326, "lowest empty": 0.655}, "ωB97M-V_dipole_D": 22.43, "ωB97M-V_SMD_solvation_energy_kJ_per_mol": -863.1, "CCSD_T1_diagnostic": 0.0173, "B3LYP-D4_zero_point_energy_kJ_per_mol": 226.3, "symmetry_number": 2, "searched": {"relaxations by the learned potential": 616, "constitutions ranked by DFT": 29, "forms that DFT began to relax": 18}, "other_forms": [{"form": "[Pt(SO₄)₂(H₂O)]²⁻", "spin": "singlet", "shape": "square planar", "donors": {"sulfuryl O of SO₄": 3, "H₂O": 1}, "free_energy_above_it_with_no_outer_waters_kJ_per_mol": {"ωB97M-V": 6.4, "PBE0-D3(BJ)": 7.0, "r²SCAN-D4": 7.8, "LC-ωPBE-D3(BJ)": 7.5}}, {"form": "[Pt(SO₄)₂]²⁻", "spin": "singlet", "shape": "square planar", "donors": {"sulfuryl O of SO₄": 4}, "free_energy_above_it_with_no_outer_waters_kJ_per_mol": {"ωB97M-V": 8.8, "PBE0-D3(BJ)": 9.7, "r²SCAN-D4": 9.9, "LC-ωPBE-D3(BJ)": 12.1}}], "B3LYP-D4_harmonic_wavenumbers_cm⁻¹": "29 31 54 72 109 140 163 182 206 262 271 281 295 428 429 434 436 466 469 483 492 561 565 595 598 649 656 775 784 850 870 975 977 1056 1058 1129 1132 1164 1165 1584 1586 2933 2947 3746 3749", "B3LYP-D4_atoms_Å": "Pt 0.000 0.000 0.000; O 1.813 -0.391 -0.809; S 2.615 0.730 -1.531; O 1.863 1.167 -2.708; O 2.770 1.844 -0.552; O 3.903 0.124 -1.862; O -0.704 -1.588 -1.037; S -1.992 -1.465 -1.902; O -1.753 -0.496 -2.973; O -2.253 -2.816 -2.394; O -3.076 -0.996 -0.992; O -1.857 0.344 0.835; O 0.772 1.598 1.056; H -1.928 -0.064 1.716; H -2.503 -0.148 0.230; H 1.620 1.839 0.558; H 1.035 1.336 1.955", "its_clusters_with_outer_waters": [{"hydrogen_bonds_given_to_the_outer_waters": 2, "hydrogen_bonds_taken_from_them": 10, "ωB97M-V_charge_on_them_e": -0.26, "B3LYP-D4_bonds_to_the_centre_Å": {"sulfuryl O of SO₄": [2.034, 2.038], "H₂O": [2.045, 2.054]}, "ωB97M-V_chemical_potential_less_that_with_no_outer_waters_kJ_per_mol": -27.5}], "the_first_cluster's_B3LYP-D4_atoms_Å": "Pt 0.000 0.000 0.000; O 1.721 -0.346 -1.028; S 2.766 0.739 -1.380; O 2.216 1.572 -2.464; O 3.019 1.545 -0.170; O 3.957 0.002 -1.808; O -0.888 -1.277 -1.317; S -2.282 -1.028 -1.929; O -2.198 0.129 -2.832; O -2.632 -2.264 -2.628; O -3.219 -0.754 -0.810; O -1.707 0.159 1.131; O 0.946 1.147 1.404; H -1.607 -0.525 1.867; H -2.443 -0.172 0.544; H 1.802 1.435 0.984; H 1.188 0.493 2.144; O 0.907 5.662 -3.618; H 1.113 6.468 -3.122; H 0.787 4.964 -2.924; O -0.929 -3.462 0.681; H -1.747 -3.862 0.303; H -0.707 -2.774 0.026; O 0.220 0.651 -4.233; H 0.888 0.938 -3.578; H -0.587 0.466 -3.713; O 0.585 3.710 -1.731; H 1.170 2.958 -1.967; H -0.332 3.343 -1.783; O -1.982 2.788 -1.872; H -2.053 1.859 -2.172; H -2.322 2.786 -0.947; O -1.171 -1.791 2.793; H -1.781 -2.103 3.479; H -1.137 -2.503 2.096; O -3.140 -4.347 -0.780; H -3.036 -3.654 -1.469; H -4.004 -4.167 -0.379; O 1.451 -0.771 3.098; H 1.969 -1.319 2.456; H 0.560 -1.186 3.112; O -3.021 2.722 0.719; H -3.831 2.264 0.391; H -2.483 2.000 1.092; O 5.278 -1.287 0.299; H 4.897 -0.837 -0.489; H 5.838 -1.991 -0.062; O 2.740 -2.153 1.086; H 3.688 -1.933 0.936; H 2.294 -1.703 0.343; O -5.059 1.299 -0.514; H -4.478 0.527 -0.696; H -5.785 0.946 0.020"}], "run_times": ["a search by a learned potential (OrbMol-v2, with a cheap continuum), with single points by B3LYP-D4 in C-PCM water in PySCF (18 atoms): 130 s on 16 vCPUs (AMD EPYC).", "relaxation of the likeliest forms by B3LYP-D4 in C-PCM water, in PySCF, 6 runs (12 to 17 atoms): 87 to 943 s each on 8 vCPUs (AMD EPYC, Intel Xeon).", "a search by a learned potential (OrbMol-v2, with a cheap continuum), with single points and forces by B3LYP-D4 in C-PCM water in PySCF, 3 runs (18 to 20 atoms): 167 to 317 s each on 16 vCPUs (AMD EPYC).", "a search by a learned potential (OrbMol-v2, with a cheap continuum), with single points by B3LYP-D4 in C-PCM water in PySCF, 2 runs (3 to 5 atoms): 18 to 42 s each on 8 vCPUs (AMD EPYC).", "relaxation of the likeliest forms by B3LYP-D4 in C-PCM water, in PySCF, 2 runs (3 to 5 atoms): 17 to 28 s each on 4 vCPUs (AMD EPYC).", "vibrations by B3LYP-D4 in C-PCM water, in PySCF, 2 runs (3 to 5 atoms): 5 to 33 s each on 4 vCPUs (AMD EPYC).", "def2-TZVPD single points in PySCF, in four functionals in SMD water, and in ωB97M-V also in C-PCM and a vacuum, 13 runs (3 to 17 atoms): 11 to 922 s each on 4 vCPUs (AMD EPYC, Intel Xeon).", "vibrations by B3LYP-D4 in C-PCM water, in PySCF, 5 runs (11 to 17 atoms): 123 to 478 s each on 16 vCPUs (AMD EPYC, Intel Xeon).", "a search of outer waters by a learned potential (OrbMol-v2, with a cheap continuum), 5 runs (41 to 53 atoms): 677 to 1,043 s each on 32 vCPUs (AMD EPYC, Intel Xeon).", "relaxation with outer waters by B3LYP-D4 in C-PCM water, in PySCF, 4 runs (41 to 51 atoms): 546 to 1,342 s each on 16 vCPUs (AMD EPYC, Intel Xeon).", "vibrations with outer waters by B3LYP-D4 in C-PCM water, in PySCF, 8 runs (41 to 53 atoms): 1,433 to 2,324 s each on 32 vCPUs (AMD EPYC, Intel Xeon).", "def2-TZVPD single points in PySCF, in three functionals in SMD water, 4 runs (41 to 51 atoms): 486 to 1,513 s each on 16 vCPUs (AMD EPYC).", "a search by a learned potential (OrbMol-v2, with a cheap continuum and a closed-shell stand-in for the centre), with single points and forces by B3LYP-D4 in C-PCM water in PySCF (20 atoms): 596 s on 16 vCPUs (AMD EPYC).", "relaxation with outer waters by B3LYP-D4 in C-PCM water, in PySCF, 2 runs (53 atoms): 1,462 to 3,662 s each on 32 vCPUs (AMD EPYC).", "a search of outer waters by a learned potential (OrbMol-v2, with a cheap continuum), with a closed-shell stand-in for the centre (53 atoms): 1,148 s on 32 vCPUs (AMD EPYC).", "def2-TZVPD single points in PySCF, in three functionals in SMD water (53 atoms): 1,349 s on 32 vCPUs (Intel Xeon)."]}